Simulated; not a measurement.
{"formula": "Sr3(BO3)P", "space_group": "P6_3/mmc", "property": "point defect", "of": {"defect": "Tb on Sr's site", "site": ["Sr", "2b", 0, 0, 0.25]}, "method": {"name": "HSE06 supercell at one k-point, with the atoms held where r²SCAN left them after a search in PBEsol, and corrected for its size, with the 4f electrons of Tb held in the core, as many as Tb³⁺ has", "program": "VASP 6.6.1, with our DFT code for the band gap and the permittivities, and pydefect 0.10.1 for the correction", "known_error": "This sort of defect wasn't checked systematically, but donors' levels deeper than 0.1 eV were 0.3 eV from measured ones on average, and anion vacancies' 0.5 eV; any level at which the 4f shell of Tb gains or loses an electron is missing, and so is any charge that needs one."}, "notes": ["Charges from +1 to −1 were calculated, in a supercell of 64 atoms whose images lie 10.5 Å apart. There, at one mean-value k-point, away from Γ, VASP relaxed eleven defect structures with PBEsol, and then, with r²SCAN, the best at each charge that the defect held. A relaxation stops, often at its first step in the second functional, once it is predicted to gain under 4 meV more in the first or 8 meV in the second, and that gain is counted. One that runs out of steps may have up to 50 meV left. The size correction (after Kumagai and Oba) uses a static permittivity of 10.5 to 12.6 by axis. Of two sites it is on the one that is lowest at a charge of +1, by 0.35 eV in PBEsol. Its other charges were started only there, and on another site its levels may differ.", "Only the nearest neighbours are listed, so longer bonds may be left out.", "The remaining notes are on the crystal's structure and ground state.", "The gap in r²SCAN is typically 20 to 30% too narrow, by our tests."], "caution": "Some of these results are doubtful; see the notes after them.", "values": {"host_band_gap_eV": 2.91, "stable_charges": [1, 0], "further_charges_may_be_stable": true, "transition_levels": [{"charges": "+1/0", "above_valence_band_eV": null, "below_conduction_band_eV": null}]}, "structure": {"cell": {"a": 5.262, "c": 12.742}, "sites": [["Sr", "2b", 0, 0, 0.25], ["Sr", "4f", "1/3", "2/3", 0.6009], ["B", "2c", "1/3", "2/3", 0.25], ["P", "2a", 0, 0, 0], ["O", "6h", 0.4845, 0.969, 0.25]], "relaxed_in": "r²SCAN", "starting_structure": "a measured one from the Crystallography Open Database"}, "ground_state": {"method": "r²SCAN", "program": "our DFT code", "energy_above_hull_meV_per_atom": 0, "magnetic_order": "none"}, "notes_on_the_results": {"notes": ["VASP then ran HSE06 on three of the defect's structures and on the perfect cell, with the atoms held. Those are the states that were stable in r²SCAN or might become so, and the hybrid hasn't tested any other charge. The valence-band top is the perfect cell's highest level, moved by r²SCAN's step from its k-point to the true top, and the gap of 2.9 eV is HSE06's by our DFT code.", "As the Fermi level rises through the gap, the defect's charge goes from +1 to 0. (+1/0) isn't settled: at a charge of 0, the study in r²SCAN, with self-interaction taken out, traps its electron, and the hybrid binds it less than that study does, and by under 0.6 eV if at all, on a structure from that study. It isn't known whether the defect can turn negative.", "Counting from the valence-band top, the study from r²SCAN's energies, in the same gap, has (+1/0) at 2.60 eV. That study's energy at a charge of 0 isn't plain r²SCAN's, whose self-interaction tends to spread a carrier. The trapped electron's energy is taken from its orbital, as calculated in the same structure without that carrier. Not all of that study's levels are settled.", "At a charge of +1, it has 6 O at 2.53 Å, 3 B at 2.97 Å and 2 P at 3.03 Å, where Sr had 6 O at 2.63 Å, 3 B at 3.04 Å and 2 P at 3.19 Å.", "With self-interaction taken out, the study in r²SCAN traps an electron 0.31 eV from the conduction-band bottom, at a charge of 0. Methods can differ by half an eV or more on such a carrier, even on one structure.", "The 4f electrons of Tb are held in the core, so any band edge, level or trapping that they would bring is left out. At a charge of −1 the extra electrons spread widely from each of the search's usual starting structures that settled in PBEsol, whose conduction band lies too low. So four distorted starting structures were relaxed again at a k-point where that band lies 0.11 eV higher. None gave a settled structure with those electrons localised in the gap. A DX centre isn't ruled out.", "These further numbers aren't settled. A state at a charge of 0 isn't counted, since a carrier is bound less than in r²SCAN with its self-interaction taken out. If it is counted, then by HSE06's own states, at +1 and 0, (+1/0) lies 0.09 eV inside the conduction band.", "No starting structure put a second electron into the first one's distortion, so a state with two may lie lower than any here, which would deepen its level or add one.", "HSE06 often makes so wide a gap too narrow, by a few tenths of an eV or, in the widest, by over 2 eV, so levels may lie further from one edge or both than is given, and one just inside the true gap may be missed."]}, "run_times": {"this_property": ["Our DFT code, r²SCAN single point (16 atoms, 50 k-points): 11 s on 4 vCPUs (AMD EPYC).", "Our DFT code, HSE06 single point with band energies (16 atoms, 50 k-points, bands at 2 k-points): 55 s on 16 vCPUs (AMD EPYC).", "Our DFT code, r²SCAN single point with band energies (16 atoms, 108 k-points, bands at 4 k-points): 12 s on 4 vCPUs (AMD EPYC).", "Our DFT code, r²SCAN DFPT Γ-point phonons, permittivity and Born charges with their ground state (16 atoms, 75 k-points, further k-points of its own for the field's response): 39 s on 16 vCPUs (AMD EPYC).", "pydefect, finite-size charge corrections, 16 runs: 1 to 4 s each on 4 vCPUs, summing to 42 s.", "Its runs, timed or not, include those on the perfect crystal, and the semilocal search for the defect's structures."]}}